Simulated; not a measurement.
{"formula": "Ba2GaTaO6", "space_group": "Fm-3m", "property": "electronic permittivity and Born charges", "method": {"name": "HSE06 perturbation theory, with the ions held, on the structure from r²SCAN", "program": "dft", "known_error": "In our tests of HSE06 on 19 crystals without moments, the electronic permittivity was typically 2% from the measured one, and at worst 35% too low."}, "notes": ["The indices and the reflectance, at normal incidence, hold well below the gap and above the vibrations, and the polarisability is by Clausius and Mossotti's relation.", "Tensors have x along a and y in the plane of a and b, and a Born tensor is that of the atom at its site's listed position, with a row for each direction of the field.", "The structure's stability wasn't tested in HSE06.", "The values leave out spin–orbit coupling.", "The remaining notes are on the crystal's structure and ground state.", "In a wide-gap oxide of Ti, V, Nb, Ta, Mo or W, the gap in r²SCAN is typically 0 to 15% below the measured edge of absorption, by our tests.", "With spin–orbit coupling a gap in r²SCAN is usually too narrow, so it needn't be nearer the real one than the gap without."], "structure": {"cell": {"a": 8.062}, "sites": [["Ba", "8c", 0.25, 0.25, 0.25], ["Ga", "4a", 0, 0, 0], ["Ta", "4b", 0.5, 0.5, 0.5], ["O", "24e", 0.2518, 0, 0]], "relaxed_in": "r²SCAN", "starting_structure": "a calculated one from the Alexandria database"}, "values": {"electronic_permittivity": 4.29, "refractive_index": 2.07, "principal_refractive_indices": [2.071, 2.071, 2.071], "birefringence": 0.0, "reflectance_below_the_gap": 0.122, "electronic_polarisability_Å3_per_formula_unit": 16.4, "electronic_permittivity_tensor": [[4.29, 0, 0], [0, 4.29, 0], [0, 0, 4.29]], "born_charges_e": [{"site": "Ba", "mean": 2.78}, {"site": "Ga", "mean": 4.25}, {"site": "Ta", "mean": 6.42}, {"site": "O", "mean": -2.71, "tensor": [[-4.08, 0, 0], [0, -2.02, 0], [0, 0, -2.02]]}]}, "ground_state": {"method": "r²SCAN", "program": "dft", "energy_above_hull_meV_per_atom": 0, "magnetic_order": "none"}, "run_times": {"this_property": ["HSE06 single point (10 atoms, 3×3×3 k-mesh): 4 s on 16 vCPUs (AMD EPYC).", "HSE06 DFPT permittivity and Born charges with their ground state (10 atoms, 3×3×3 k-mesh, further k-points of its own for the field's response): 23 s on 16 vCPUs (Intel Xeon).", "Together these used 7.2 vCPU-minutes."]}}